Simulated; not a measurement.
{"formula": "FeGa2S4", "space_group": "I-4", "property": "piezoelectric response", "method": {"name": "r²SCAN, from the Berry phases and stresses of strained cells, the Born charges and the vibrations at Γ, at 0 K", "program": "dft", "known_error": "In our tests of r²SCAN on three crystals like wurtzite, d₃₃ was 2 to 20% from the measured one, and a soft crystal's coefficients, or those whose electrons' and atoms' parts largely cancel, can be much further off; none of those tests was on a magnet."}, "notes": ["The remaining notes are on the crystal's structure and ground state.", "r²SCAN can choose the wrong magnetic order, or give one to a crystal that really has none."], "caution": "The crystal's structure or ground state is in some doubt; see the notes after the results.", "structure": {"cell": {"a": 5.389, "c": 10.209}, "sites": [["Fe", "2a", 0, 0, 0], ["Ga", "2b", 0, 0, 0.5], ["Ga", "2c", 0, 0.5, 0.25], ["S", "8g", 0.252, 0.2553, 0.8716]], "relaxed_in": "r²SCAN", "starting_structure": "a calculated one from the Alexandria database"}, "values": {"largest_longitudinal_e_C_per_m2": null, "largest_longitudinal_d_pC_per_N": null, "largest_shear_d_pC_per_N": null, "size_of_hydrostatic_d_pC_per_N": null, "largest_longitudinal_g_mV_m_per_N": null, "largest_thickness_coupling_k2_percent": null, "largest_shear_thickness_coupling_k2_percent": null, "largest_clamped_film_e31f_C_per_m2": null, "largest_harvesting_figure_GPa": null, "e_C_per_m2": null, "d_pC_per_N": null}, "ground_state": {"method": "r²SCAN", "program": "dft", "energy_above_hull_meV_per_atom": 9, "magnetic_order": "antiferromagnetic"}, "notes_on_the_results": {"notes": ["No reliable coefficients were found. A vibration at Γ is imaginary, at 65i cm⁻¹, so in r²SCAN the crystal would distort, unless zero-point motion or heat holds it. The response to a strain is given only at a minimum. That vibration's kinetic energy is 76% S and 22% Ga. Moving the atoms along the vibration at 65i cm⁻¹ would lower the space group to C2.", "The remaining notes are on the crystal's structure and ground state.", "The crystal lies 9 meV per atom above another structure of this formula, one from our own calculations in space group P-42m.", "Without a U, the gap in r²SCAN of a compound with moments on an open d shell can be several times too narrow."]}, "run_times": {"this_property": ["r²SCAN finite-difference Γ-point phonons with their ground state (14 atoms, 128 k-points, spin-polarised): 23 min on 16 vCPUs (Intel Xeon).", "r²SCAN single point with Berry-phase polarisation, 22 runs (14 atoms, 180 k-points, spin-polarised): 16 s to 4.4 min each on 16 vCPUs, summing to 47 min.", "HSE06 single point (14 atoms, 30 k-points, spin-polarised): 25 s on 16 vCPUs (AMD EPYC).", "HSE06 DFPT permittivity and Born charges with their ground state (14 atoms, 30 k-points, further k-points of its own for the field's response, spin-polarised): 9.6 min on 32 vCPUs (Intel Xeon).", "Together these used 24 vCPU-hours."]}}